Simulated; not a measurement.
{"property": "binding of a point defect to a dislocation", "host": "Si", "host_structure": "diamond-cubic", "dislocation": "perfect screw dislocation", "burgers_vector": "1/2⟨110⟩, 3.85 Å long", "line": "⟨110⟩", "form": "glide set, reconstructed with a double period, which in r²SCAN lies 0.08 eV/Å above the lowest form found", "defect": "N in place of Si", "series": ["Substitutes for Si, and its vacancy, at the perfect screw dislocation (glide set) in Si, by defect", "N in place of Si at the dislocations of Si, by dislocation", "Substitutional N at the perfect screw dislocation (glide set) in diamond-cubic elements, by host"], "definition": "The defect's energy in the perfect crystal less that at its best place found at the core, each over the same cell without it, so that a positive value means attraction. The defect is defined by the atoms added and removed, and may take any shape. The main value has the Fermi level at the middle of each method's own gap, and on each side the charge that HSE06 makes stable there, among those found. The cores' own bands keep their filling.", "cell": "A periodic cell of 576 atoms, 15.4 Å long along the line, has two straight dislocations of opposite sign. Each lies 19 Å from the nearest other, and the cell was strained to cancel its mean stress, except along the line. They were begun undissociated, and the cell is too small for widely split partials. One dislocation takes the defect.", "method": "Plane-wave PAW DFT in our DFT code, at 0 K, with no vibrations or spin–orbit coupling. Every run has a cutoff of 330 eV (the middle of its fade, and below the program's default for many elements) and Gaussian smearing of 0.01 eV. r²SCAN relaxed the structures, at its own lattice. The values in HSE06 and a dielectric-dependent r²SCAN hybrid (8.5% exact exchange, which is 1/ε∞ in r²SCAN) are single points on those. Each supercell's energy follows our DFT code's search for lower electronic states, magnetic ones included. The reference is a perfect supercell of 576 atoms with the same length along the line. Forces are under 0.02 eV/Å, at the k-point (¼, ¼, ¼). Charged cells have Kumagai and Oba's correction, with r²SCAN's static permittivity (a mean of 11.7), and the two cells are aligned by the potential at the atoms farthest from the cores. A charge counts only where our own test finds its carriers bound to the defect, and not spread through the cell or along a core. A carrier that only a hybrid's own relaxation would trap is missed.", "search": "At the core the learned potential PET-MAD made 63 relaxations, from unlike sites and from random leaps. At each charge of the main search another learned potential relaxed 43 starts. DFT relaxed 16 structures: the lowest of those and some sites picked for their strain or bonding, and at other charges its own lowest. The perfect crystal was searched likewise, with 12 in DFT.", "known_errors": "This kind of calculation missed its small check against measurements. In Si, r²SCAN binds neutral O 44% and neutral B 90% more strongly than measured, and neutral Au 53% more weakly, though measurements average over sites. A weaker check of sites, mostly against images of nitride alloys, passed with 9 of 10: in eight cases in GaN, AlN and diamond (four from one experiment) r²SCAN puts the solute on the observed side of the core, as its size alone would, and in GaN it picks the dislocation that gathers more Al, but not the one that gathers more Mg. Binding energies in other hosts, and the charge levels, are unchecked. In 15 repeats, a cell with 1.8 times the atoms changed r²SCAN's binding by 0.025 eV (3%) on average, and by up to 0.08 eV (20%) for a charged dopant in GaAs. In 5, a longer line changed it by 0.016 eV (1%) on average. In 29 random cases, two searches from different seeds, one twice as wide and neither with exchanges of atoms, gave main values within 0.05 eV in 25. For a vacancy and an interstitial in SiC they differed by 0.6 and 0.7 eV (19 and 66%). In 6 cases the energy at some charge differed by over 0.1 eV, so the other charges and the levels are less sure. On 67 bindings in 14 semiconductors, r²SCAN in VASP differed by 0.024 eV (2%) on average, and at most by 0.18 eV (43%), for Cu in InP. That leaves out five in which VASP ended in another spin state, and those in which it gave no value. In 58 tests of r²SCAN, PBEsol and RPBE on small cells, these settings gave forces within 0.5% of those at 600 eV with the default cores.", "doubts": ["Some of these results are doubtful; see the notes after them."], "charge": {"at_the_core": 0, "in_the_perfect_crystal": 0}, "binding_energy_eV": {"r²SCAN": 1.54, "HSE06": 1.59, "dielectric-dependent r²SCAN hybrid": 1.59}, "agreement": "All find attraction. They span 0.05 eV, or 3% of their mean size.", "by_charge": {"+1": {"r²SCAN at the core": "3 Si at 1.80–1.83 Å, 0.0 μB", "r²SCAN in the perfect crystal": "4 Si at 2.02–2.03 Å, 0.0 μB", "binding_eV": {"r²SCAN": 1.44, "HSE06": 1.41}}, "0": {"r²SCAN at the core": "3 Si at 1.80–1.83 Å, 1.0 μB", "r²SCAN in the perfect crystal": "3 Si at 1.84 Å, 1.0 μB", "binding_eV": {"r²SCAN": 1.54, "HSE06": 1.59}}, "−1": {"r²SCAN at the core": "3 Si at 1.79–1.84 Å, 0.0 μB", "r²SCAN in the perfect crystal": "3 Si at 1.82–1.83 Å, 0.0 μB", "binding_eV": {"r²SCAN": 1.75, "HSE06": 1.81}}, "−3": {"r²SCAN at the core": "not calculated", "r²SCAN in the perfect crystal": "leaves electrons in a band"}}, "charge_levels": {"about": "Transitions between the charges that count, in eV above the perfect crystal's valence edge, so with no shallow, hydrogen-like ones. HSE06 has only the charges that r²SCAN makes stable, or nearly so, in or near its gap, at the core or in the crystal. The core's are given only within the window in which the clean core stays neutral, as judged by the clean array's bands and by opening a bond to trap two carriers.", "r²SCAN": {"crystal's_gap": 0.77, "in_the_perfect_crystal": {"+1/0": 0.14, "0/−1": 0.68}, "window": [0.21, 0.57], "at_the_core": {"0/−1": 0.47}, "binding_eV_with_the_Fermi_level_at_the_window's_ends": [1.54, 1.64]}, "HSE06": {"crystal's_gap": 1.15, "in_the_perfect_crystal": {"+1/0": 0.45, "0/−1": 0.94}, "window": [0.22, 0.95], "at_the_core": {"+1/0": 0.26, "0/−1": 0.72}, "binding_eV_with_the_Fermi_level_at_the_window's_ends": [1.41, 1.81]}}, "by_place": {"about": "r²SCAN's binding at each unlike place that it relaxed, with the charge +1 there and in the perfect crystal. It leaves out 2 where the defect didn't hold that charge or the other dislocation changed, which may be lower.", "columns": ["x from the core's middle (Å)", "y", "the clean site's volume (% over the crystal's)", "nearest atoms", "binding (eV)"], "rows": [[0.9, -0.6, 4.5, "3 Si at 1.80–1.83 Å", 1.44], [0.9, -0.6, 4.7, "3 Si at 1.80–1.83 Å", 1.42], [1.2, 3.8, 1.9, "3 Si at 1.80–1.83 Å", 1.14], [3.2, 2.4, 2.0, "3 Si at 1.81–1.82 Å", 1.07], [-9.4, -9.8, 0.1, "4 Si at 2.02–2.03 Å", 0.04, "between the dislocations"]]}, "structures_in_r²SCAN": {"about": "Of the main states. Atoms are given in Å from the guest, with z along the line, and at the core y normal to {111}. The crystal's nearest neighbours are 2.36 Å apart. A Löwdin charge depends on its basis, and suits only a comparison of the two places.", "clean_core": {"period_ang": 7.7, "in_7.70_ang_of_line": {"rings_of_3_4_5_or_7_atoms": {"5": 4, "7": 8}, "atoms_without_their_four_usual_neighbours": {}}, "shortest_and_longest_bonds_ang": {"Si–Si": [2.29, 2.52]}, "least_and_greatest_bond_angle_deg": [92, 126]}, "at_the_core": {"ang_from_the_core's_middle": 1.1, "clean_site's_Voronoi_volume_percent_over_the_crystal's": 4.5, "clean_site's_neighbours": {"Si": 4}, "electron's_potential_energy_at_the_clean_site_over_the_far_atoms'_eV": -0.15, "nearest_atoms": "3 Si at 1.80–1.83 Å", "ang_off_its_site": 0.84, "host_atoms_that_moved_over_0.3_bonds": 0, "Lowdin_charge_e": -0.88, "moment_added_to_the_cell_muB": 1.0, "guest's_Hirshfeld_moment_muB": 0.02, "atoms": ["N 0.00 0.00 0.00", "Si -1.40 0.97 -0.56", "Si -0.16 -1.81 -0.21", "Si 1.61 0.78 0.41", "Si 2.95 0.15 -1.50", "Si 0.91 -2.88 1.70", "Si -3.55 0.27 0.43", "Si 0.87 -2.86 -2.07", "Si -1.49 3.33 -0.21", "Si -1.66 1.14 -3.07", "Si -2.37 -2.73 -0.75", "Si 1.70 3.16 1.05", "Si 2.97 0.18 2.31", "Si -0.06 0.08 3.86", "Si 1.92 0.95 -3.47", "Si 3.11 -2.18 -1.82", "Si -0.23 -2.20 3.60", "Si 0.68 4.12 -0.78"]}, "in_the_perfect_crystal": {"nearest_atoms": "3 Si at 1.84 Å", "ang_off_its_site": 0.58, "host_atoms_that_moved_over_0.3_bonds": 0, "Lowdin_charge_e": -0.86, "moment_added_to_the_cell_muB": 1.0, "guest's_Hirshfeld_moment_muB": 0.07, "relaxation_volume_from_the_cell's_pressure_ang3": -18.7, "atoms": ["N 0.00 0.00 0.00", "Si 1.11 -0.78 -1.25", "Si -1.64 -0.78 0.33", "Si 0.19 1.80 0.33", "Si 1.47 -1.04 2.55", "Si 0.24 -0.17 -3.36", "Si -0.85 2.92 -1.48", "Si -3.04 -0.17 -1.48", "Si -0.80 2.80 2.30", "Si -2.91 -0.18 2.30", "Si -1.84 -3.20 0.45", "Si 2.40 2.80 0.45", "Si 1.32 -3.20 -1.36", "Si 3.46 -0.18 -1.36", "Si -3.08 2.18 -1.50", "Si 0.25 2.18 -3.42", "Si -1.97 -0.96 -3.42"]}}, "notes_on_the_results": {"doubts": ["With the guest replaced by Si again, the dislocation relaxed up to 0.46 eV below the clean cell in r²SCAN. In every method such a fall is taken off the binding of each state whose core has changed in that way, which the main one's hasn't. A state that is only about halfway there is unsure by the whole fall, and a level includes any difference between its two charges' falls."]}, "run_times": ["r²SCAN relaxation of the host alone in the dipole's cell, with a search for lower electronic states, in our DFT code (576 atoms): 301 s on 32 vCPUs (AMD EPYC).", "a search of a defect's sites and shapes, with the learned potential PET-MAD, 2 runs (576 atoms): 234 to 262 s each on 16 vCPUs (AMD EPYC, Intel Xeon).", "r²SCAN relaxation of the defect in the dipole's cell, with a search for lower electronic states, in our DFT code, 16 runs (576 atoms): 27 to 139 s each on one H100.", "relaxations with a learned potential, and not DFT, 8 runs (576 atoms): 3 to 13 s each on one shared H100.", "r²SCAN relaxation of the host after the guest has left, in the dipole's cell, with a search for lower electronic states, in our DFT code, 5 runs (576 atoms): 28 to 32 s each on one H100.", "HSE06 single point of the defect in the dipole's cell, with a search for lower electronic states, in our DFT code, 3 runs (576 atoms): 49 to 50 s each on one H100.", "HSE06 single point of the host alone in the dipole's cell, with a search for lower electronic states, in our DFT code (576 atoms): 44 s on one H200.", "r²SCAN relaxation of carriers that the clean core traps, in the dipole's cell, with a search for lower electronic states, in our DFT code, 2 runs (576 atoms): 362 to 719 s each on 32 vCPUs (AMD EPYC).", "dielectric-dependent r²SCAN hybrid single point of the defect in the dipole's cell, with a search for lower electronic states, in our DFT code (576 atoms): 62 s on one H100.", "dielectric-dependent r²SCAN hybrid single point of the host alone in the dipole's cell, with a search for lower electronic states, in our DFT code (576 atoms): 59 s on one H200.", "r²SCAN relaxation of the host alone in the perfect supercell, with a search for lower electronic states, in our DFT code (576 atoms): 321 s on 32 vCPUs (AMD EPYC).", "r²SCAN relaxation of the defect in the perfect supercell, with a search for lower electronic states, in our DFT code, 12 runs (576 atoms): 27 to 77 s each on one H100.", "HSE06 single point of the defect in the perfect supercell, with a search for lower electronic states, in our DFT code, 3 runs (576 atoms): 46 to 64 s each on one H100.", "HSE06 single point of the host alone in the perfect supercell, with a search for lower electronic states, in our DFT code (576 atoms): 47 s on one H100.", "dielectric-dependent r²SCAN hybrid single point of the defect in the perfect supercell, with a search for lower electronic states, in our DFT code (576 atoms): 62 s on one H100.", "dielectric-dependent r²SCAN hybrid single point of the host alone in the perfect supercell, with a search for lower electronic states, in our DFT code (576 atoms): 56 s on one H200."]}